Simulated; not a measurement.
{"formula": "Mg5Ga5Al2", "space_group": "C2/m", "property": "orbital make-up of the electronic states", "method": {"name": "r²SCAN, with Löwdin's projections of the states", "program": "our DFT code", "known_error": "In our tests on 61 crystals, our DFT code and VASP agreed within 0.05 eV on a centre and 1 point on a share nine times in ten, but another choice of orbitals often changes a share by 10 to 60% of itself, and typically moves a centre by 0.1 eV, or by 0.3 for an early metal's d and 0.7 for a metal's p."}, "notes": ["Our DFT code projects the states on free atoms' orbitals, made orthogonal by Löwdin's method, and our own script averages over energy, so counts and shares are approximate.", "A shell's centre is the mean energy of the middle 80% of its filled states, over all its element's atoms, and its marks are the means around their 10% and 90% points. Its count includes its share of the bonds, so a formally empty shell has one too.", "Energies are from the Fermi level, and states are counted down to −17 eV. A shell may have gaps between its marks, so its centre is a mean and needn't be a level. Weight in a distant band can pull a mark far out, and the centre too.", "Densities of states are of both spins, and are converged to about 5%, except beside narrow peaks and in dips. Those at the Fermi level are averaged over about 0.1 eV, so beside a steep edge they take in its tail.", "The rest of the states lies in shells that aren't named, such as most elements' outer s, or in no orbital, as between the atoms. Most metals' empty p shells aren't projected on, so their neighbours' counts and shares take in part of that weight."], "values": {"filled_shells": {"Ga 4s": {"electrons_per_atom": 1.4, "centre_eV": -6.08, "lower_mark_eV": -9.3, "upper_mark_eV": -1.5}, "Ga 4p": {"electrons_per_atom": 2.7, "centre_eV": -3.11, "lower_mark_eV": -7.2, "upper_mark_eV": -0.6}, "Al 3p": {"electrons_per_atom": 2.5, "centre_eV": -4.01, "lower_mark_eV": -8.2, "upper_mark_eV": -0.8}}, "states_at_the_fermi_level_per_eV_per_atom": 0.32, "mean_states_per_eV_per_atom_in_ranges_from_the_fermi_level": {"−1.5 to 0 eV": 0.36, "−0.3 to 0 eV": 0.35, "0 to 0.3 eV": 0.33, "0 to 1.5 eV": 0.34}, "shares_at_the_fermi_level_percent": {"Ga 4p": 54, "Al 3p": 14, "Ga 4s": 10, "the rest": 22}, "states_at_the_fermi_level_per_eV_per_atom_of_its_element": {"Ga 4s": 0.081, "Ga 4p": 0.42, "Al 3p": 0.27}}, "structure": {"cell": {"a": 14.687, "b": 4.363, "c": 9.012, "beta": 128.41}, "sites": [["Mg", "2a", 0, 0, 0], ["Mg", "4i", 0.0816, 0, 0.7606], ["Mg", "4i", 0.1844, 0, 0.5384], ["Ga", "2d", 0, 0.5, 0.5], ["Ga", "4i", 0.27, 0, 0.1764], ["Ga", "4i", 0.4276, 0, 0.7277], ["Al", "4i", 0.3514, 0, 0.9566]], "relaxed_in": "r²SCAN", "starting_structure": "a calculated one from the Alexandria database"}, "ground_state": {"method": "r²SCAN", "program": "our DFT code", "energy_above_hull_meV_per_atom": 73, "magnetic_order": "none"}, "notes_on_the_results": {"notes": ["Within 1.5 eV of the Fermi level the density of states, per eV and atom and averaged over about 0.1 eV, is highest (0.39) at −0.45 eV. Within 1.5 eV of the Fermi level it is lowest (0.31) at the lower end of that range."]}, "run_times": {"this_property": ["Our DFT code, r²SCAN single point with density of states (12 atoms, 9×9×9 k-mesh, 17×17×17 k-mesh for the density of states): 1.8 min on 16 vCPUs (AMD EPYC)."]}}